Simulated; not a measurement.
{"formula": "Ca4PdCu3", "space_group": "Pmm2", "property": "electric field gradients and quadrupole couplings", "method": {"name": "r²SCAN", "program": "our DFT code", "known_error": "In our tests on 74 crystals, 83 quadrupole couplings of various elements lay typically 10% from the measured ones, and within 25% four times in five, though small ones can be far off."}, "notes": ["The gradients are for atoms at rest. Vzz is the tensor's principal value of largest size. A coupling is the size of eQVzz/h, for the isotope's tabulated quadrupole moment Q (Stone, IAEA, INDC(NDS)-0833, 2021). A site's number counts its element's sites in the structure's order.", "The gradient at Pd is what is left of large parts that cancel. In our repeats of gradients over 0.3 × 10²¹ V/m² that passed our other checks, our DFT code's and VASP's sizes differed by over a quarter at 3 of 36 sites of Pd and 12 of 55 of Pt."], "caution": "Some of these results are doubtful; see the notes after them.", "values": {"sites": {"Ca1": {"Vzz_1e21_V_per_m2": 0.84, "asymmetry": 0.09, "isotope": "43Ca", "quadrupole_coupling_size_MHz": 0.83, "highest_NQR_line_MHz": 0.178}, "Ca2": {"Vzz_1e21_V_per_m2": -0.76, "asymmetry": 0.77, "isotope": "43Ca", "quadrupole_coupling_size_MHz": 0.752, "highest_NQR_line_MHz": 0.151}, "Ca3": {"Vzz_1e21_V_per_m2": -1.13, "asymmetry": 0.25, "isotope": "43Ca", "quadrupole_coupling_size_MHz": 1.11, "highest_NQR_line_MHz": 0.237}, "Ca4": {"Vzz_1e21_V_per_m2": 1.58, "asymmetry": 0.82, "isotope": "43Ca", "quadrupole_coupling_size_MHz": 1.56, "highest_NQR_line_MHz": 0.31}, "Pd": {"Vzz_1e21_V_per_m2": 4.7, "asymmetry": 0.68, "isotope": "105Pd", "quadrupole_coupling_size_MHz": 75.0, "highest_NQR_line_MHz": 20.9}, "Cu1": {"Vzz_1e21_V_per_m2": 3.79, "asymmetry": 0.73, "Vzz_axis": "along a", "isotope": "63Cu", "quadrupole_coupling_size_MHz": 20.2, "highest_NQR_line_MHz": 11.0}, "Cu2": {"Vzz_1e21_V_per_m2": -2.81, "asymmetry": 0.98, "isotope": "63Cu", "quadrupole_coupling_size_MHz": 14.9, "highest_NQR_line_MHz": 8.58}, "Cu3": {"Vzz_1e21_V_per_m2": -3.15, "asymmetry": 0.67, "Vzz_axis": "along b", "isotope": "63Cu", "quadrupole_coupling_size_MHz": 16.7, "highest_NQR_line_MHz": 8.97}}}, "structure": {"cell": {"a": 4.134, "b": 4.232, "c": 10.783}, "sites": [["Ca", "1a", 0, 0, 0], ["Ca", "1b", 0, 0.5, 0.2868], ["Ca", "1c", 0.5, 0, 0.5069], ["Ca", "1d", 0.5, 0.5, 0.7857], ["Pd", "1a", 0, 0, 0.7119], ["Cu", "1b", 0, 0.5, 0.5785], ["Cu", "1c", 0.5, 0, 0.2007], ["Cu", "1d", 0.5, 0.5, 0.0883]], "relaxed_in": "r²SCAN", "starting_structure": "a calculated one from the Alexandria database"}, "ground_state": {"method": "r²SCAN", "program": "our DFT code", "energy_above_hull_meV_per_atom": 8, "magnetic_order": "none"}, "notes_on_the_results": {"notes": ["By Löwdin's projections, Cu1's d orbitals hold 9.78 electrons, and dxy + dx²−y² − (dxz + dyz)/2 − dz² is −0.01, with z along the axis of Vzz; Cu2's d orbitals hold 9.79 electrons, and dxy + dx²−y² − (dxz + dyz)/2 − dz² is +0.01, with z along the axis of Vzz; Cu3's d orbitals hold 9.79 electrons, and dxy + dx²−y² − (dxz + dyz)/2 − dz² is +0.01, with z along the axis of Vzz. These counts move charge from anions to cations, so they compare only between sites with like neighbours, and to about 0.03 electron. A positive imbalance makes Vzz more positive, but uneven p orbitals, which aren't counted, often outweigh it.", "At Ca1, Ca2, Ca3, Ca4 and Pd, a coarser mesh of k-points may change the gradient by up to a quarter, or by 0.04 × 10²¹ V/m² where it is small.", "Where the asymmetry is near 1, Vzz's sign and axis say little."]}, "run_times": {"this_property": ["Our DFT code, r²SCAN single point with electric field gradients, 2 runs (8 atoms): 24 s (968 k-points) and 50 s (2,100 k-points) on 16 vCPUs (AMD EPYC).", "Our DFT code, r²SCAN single point (8 atoms, 432 k-points): 67 s on 4 vCPUs (AMD EPYC).", "Together these used 24 vCPU-minutes."]}}